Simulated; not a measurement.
{"formula": "Ba4As2BrCl", "space_group": "P2/m", "property": "refractive index and optical absorption", "method": {"name": "r²SCAN+rVV10 by independent particles, moved to HSE06's gap, without excitons, local fields, phonons or spin–orbit coupling", "program": "dft", "known_error": "In our tests on 54 crystals with direct gaps over 1.2 eV, it missed the refractive index measured below the gap by 3% on average, while Abbe numbers were about a quarter too high, and absorption near the edge was often only half the measured."}, "notes": ["The onsets share the error of HSE06's gap. In our tests on 150 semiconductors to which it gave 1 to 4 eV, HSE06 missed the measured gap by 0.3 eV on average, and was up to about 1 eV too narrow in ionic ones.", "The remaining notes are on the crystal's structure and ground state.", "The gap in r²SCAN+rVV10 is typically 20 to 30% too narrow, by our tests."], "caution": "Some of these results are doubtful; see the notes after them.", "values": {"refractive_index_at_long_wavelengths": 2.37, "electronic_permittivity": 5.64, "refractive_index_at_589_nm": 2.72, "birefringence_at_long_wavelengths": 0.02, "birefringence_at_589_nm": 0.005, "abbe_number": null, "onset_of_direct_absorption_at_1_per_μm_eV": 1.75, "onset_above_band_gap_eV": 0.04, "onset_of_direct_absorption_at_10_per_μm_eV": 2.44, "direct_absorption_at_589_nm_per_μm": 7.6, "efficiency_of_an_ideal_solar_cell_0.5_μm_thick_by_direct_absorption_percent": 27.4}, "structure": {"cell": {"a": 8.218, "b": 4.744, "c": 8.076, "beta": 109.82}, "sites": [["Ba", "2m", 0.2608, 0, 0.7751], ["Ba", "2n", 0.2446, 0.5, 0.2266], ["As", "1a", 0, 0, 0], ["As", "1e", 0.5, 0.5, 0], ["Br", "1f", 0, 0.5, 0.5], ["Cl", "1g", 0.5, 0, 0.5]], "relaxed_in": "r²SCAN+rVV10", "starting_structure": "a calculated one from the Alexandria database"}, "ground_state": {"method": "r²SCAN+rVV10", "program": "dft", "energy_above_hull_meV_per_atom": 3, "magnetic_order": "none"}, "notes_on_the_results": {"notes": ["Every transition is moved up by 0.43 eV, which makes the least direct gap 1.71 eV, as in HSE06. That is also its band gap.", "The transition across r²SCAN+rVV10's least direct gap, at Γ, is weak: its Kane energy 2|p|²/m is 0.32 eV, as a mean over polarisations. The first transition at that point whose mean Kane energy is 1 eV or more lies 0.80 eV higher.", "Some polarisation reaches 1 per μm at 1.73 eV, and at 1.87 eV all of them do, a spread of 0.14 eV. The first polarisation lies along b and the last perpendicular to the ab plane, 90° apart.", "Up to 9 eV, the mean ε₂, smoothed by 0.1 eV, has peaks of 4.3 at 2.8 eV, 4.8 at 3.9 eV and 5.8 at 6.6 eV.", "Light of 589 nm lies above the direct gap, so the index there is the real part of a complex one, which we haven't tested and which can change fast with the wavelength. The mean index rises by 0.0051 from 656 to 486 nm, for an Abbe number of 337.6, which doesn't count, since the crystal absorbs at or near those wavelengths.", "Sunlight (AM1.5G) offers 22.1 mA/cm² above the band gap of 1.71 eV, of which a film 500 nm thick on a mirror, with no reflection at its front, absorbs 21.0. With only the radiative loss of a perfect absorber with that gap, a film's efficiency would be 27.4%."]}, "run_times": {"this_property": ["HSE06 single point with band energies (8 atoms, 54 k-points, bands at 9 k-points): 29 s on 16 vCPUs (Intel Xeon).", "r²SCAN+rVV10 single point with independent-particle optics (8 atoms, 54 k-points, 113 bands, k·p interpolation between the k-points): 73 s on 4 vCPUs (Intel Xeon).", "r²SCAN+rVV10 single point with independent-particle optics (8 atoms, 54 k-points, 1 k-point for the optics, 35 empty bands): 41 s on 4 vCPUs (Intel Xeon).", "Together these used 15 vCPU-minutes."]}}